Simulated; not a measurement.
{"formula": "Ca2HfTiN4", "space_group": "P2/m", "property": "Bader charges", "method": {"name": "r²SCAN, with Bader's analysis of the density", "program": "our DFT code", "known_error": "In our tests on over 100 crystals, our DFT code's and VASP's mean charges of an element differed by 0.01 e in the median, and by about 0.3 e at most, in perchlorates, where our DFT code's match a calculation with all the electrons."}, "notes": ["A Bader charge is not an oxidation state: in a salt it's usually smaller, and in an alloy it also counts how the atoms share the space.", "Our own script averages the atoms' charges, and gives any maximum of the density on a bond between two like atoms of a non-metal or metalloid to those atoms.", "The values leave out spin–orbit coupling."], "caution": "The crystal's structure or ground state is in some doubt; see the notes after the results.", "values": {"mean_charges_e": {"Ca": 1.42, "Hf": 2.36, "Ti": 2.06, "N": -1.81}, "mean_basin_volumes_Å3": {"Ca": 11.3, "Hf": 10.5, "Ti": 7.9, "N": 14.3}}, "structure": {"cell": {"a": 5.544, "b": 3.209, "c": 5.821, "beta": 108.5}, "sites": [["Ca", "1a", 0, 0, 0], ["Ca", "1e", 0.5, 0.5, 0], ["Hf", "1f", 0, 0.5, 0.5], ["Ti", "1g", 0.5, 0, 0.5], ["N", "2m", 0.244, 0, 0.7109], ["N", "2n", 0.2705, 0.5, 0.2919]], "relaxed_in": "r²SCAN", "starting_structure": "a calculated one from the Alexandria database"}, "ground_state": {"method": "r²SCAN", "program": "our DFT code", "energy_above_hull_meV_per_atom": 37, "magnetic_order": "none"}, "notes_on_the_results": {"notes": ["The remaining notes are on the crystal's structure and ground state.", "In r²SCAN, a gap as narrow as this crystal's is often half the real one, or less."]}, "run_times": {"this_property": ["Our DFT code, r²SCAN single point with Bader charges (8 atoms, 384 k-points): 20 s on 4 vCPUs (AMD EPYC)."]}}